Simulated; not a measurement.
{"formula": "Fe2(TeO3)3", "space_group": "Pnma", "property": "altermagnetism and spin splitting", "method": {"name": "r²SCAN+U (U = 2.5 eV on Fe)", "program": "dft", "known_error": "Its classing of a given order agreed with a second analysis for all 137 antiferromagnets in our tests, so it is as sure as the calculated order and structure."}, "notes": ["The values leave out spin–orbit coupling.", "The remaining notes are on the crystal's structure and ground state.", "In our tests on oxides, the gap in r²SCAN with a U missed measured ones by 0.5 eV on average, and was about as often too wide as too narrow.", "r²SCAN+U can choose the wrong magnetic order, or give one to a crystal that really has none."], "structure": {"cell": {"a": 9.577, "b": 7.555, "c": 11.127}, "sites": [["Fe", "8d", 0.2261, 0.0556, 0.0579], ["Te", "4c", 0.0375, 0.25, 0.4893], ["Te", "4c", 0.0348, 0.25, 0.8372], ["Te", "4c", 0.3891, 0.25, 0.3209], ["O", "4c", 0.08, 0.25, 0.0069], ["O", "4c", 0.2587, 0.25, 0.1888], ["O", "4c", 0.3488, 0.25, 0.9622], ["O", "8d", 0.0933, 0.5647, 0.1568], ["O", "8d", 0.0972, 0.0661, 0.5934], ["O", "8d", 0.1983, 0.5645, 0.9031]], "relaxed_in": "r²SCAN+U (U = 2.5 eV on Fe)", "starting_structure": "a calculated one from the Materials Project"}, "values": {"is_altermagnet": false, "largest_spin_moment_within_a_sphere_μB": 3.93, "best_other_order_less_best_altermagnet_meV_per_magnetic_atom": -2.9}, "measured": ["Measured on Fe2Te3O9 (phase not stated): ordered moment 4.6 μB (for Fe, helical structure, plane normal along c, neutron diffraction)."], "ground_state": {"method": "r²SCAN+U", "program": "dft", "energy_above_hull_meV_per_atom": 5, "magnetic_order": "antiferromagnetic"}, "notes_on_the_results": {"notes": ["In the calculated order, spins are parallel out to 2.94 Å, and opposed in all of the Fe–Fe pairs at 4.60 Å and in none at 4.62 Å. The real crystal's pattern can be another.", "It isn't an altermagnet, since an inversion takes one spin's atoms to the other's, which makes the two spins' bands the same at every k-point. Of the orders that were searched, the best altermagnet lies 2.9 meV per Fe higher. That compares the best order of each sort on the structure and k-points of the search's rougher runs, and so leaves out what each gains by relaxing."]}}